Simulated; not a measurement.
{"formula": "Sc3ZrIr", "space_group": "C2/m", "property": "relaxed structure and formation energy", "method": {"name": "r²SCAN", "program": "dft", "known_error": "On alloys and other crystals with few anions or none in our tests, it missed measured formation enthalpies by 0.05 eV per atom and volumes by 1.5% on average. Its competing phases and elements may have used any of our builds. Put on one zero, their energies agreed within 0.13 meV per atom in nine of ten, but about one magnetic run in fifty ended in another state."}, "notes": ["A learned potential took the relaxation's first steps, and DFT finished it. No distortion of lower symmetry was looked for, except any that an order of spins or orbitals brings, so the crystal may be unstable against one.", "The values with spin–orbit coupling rest on a further run, with no atom moved and the spins started along c. All the others leave it out.", "The hull is built from a list of measured and predicted phases of these elements, in the same method. Most of those were relaxed by a learned potential and then loosely by DFT, which in a few left the potential's cell as it was.", "In our tests the cohesive energies of 22 transition metals missed by 0.4 eV per atom on average, and a compound carries its elements' errors in proportion.", "The states at the Fermi level are averaged over about 0.1 eV.", "A label such as Sc1 counts that element's sites, in the structure's order.", "The formation energy is relative to hcp Sc (ferromagnetic in r²SCAN, unlike the real metal; the moments lower that metal by about 40 meV per Sc atom), ω-Zr (lower in r²SCAN than its usual form) and fcc Ir.", "Our list of phases has no other structure of this formula, so none was compared."], "caution": "Some of these results are doubtful; see the notes after them.", "values": {"formation_energy_eV_per_atom": -0.44, "energy_above_hull_meV_per_atom": 124, "cohesive_energy_eV_per_atom": 5.42, "band_gap_eV": 0.0, "states_at_fermi_level_per_eV_per_atom": 0.92, "unenhanced_sommerfeld_coefficient_mJ_per_K2_per_mol_of_atoms": 2.16, "density_g_per_cm3": 6.59, "volume_Å3_per_atom": 21.08, "magnetic_order": "ferromagnetic", "kind_of_order_is_decided_in_this_method": false, "net_moment_μB_per_formula_unit": 0.38, "formation_energy_with_spin_orbit_eV_per_atom": -0.433, "band_gap_with_spin_orbit_eV": 0.0, "states_at_fermi_level_with_spin_orbit_per_eV_per_atom": 0.91, "dimensions_of_bonding": 3, "is_polar": false, "nearest_neighbours_Å": {"Sc–Ir": 2.7, "Zr–Zr": 3.05}, "neighbours": {"Sc1": "4 Ir (2 at 2.80 and 2 at 2.87 Å), 5 Sc at 3.05 to 3.31 Å and 4 Zr (2 at 3.17 and 2 at 3.20 Å)", "Sc2": "2 Ir at 2.70 Å (76° apart), 8 Sc at 3.10 to 3.31 Å and 2 Zr at 3.12 Å", "Sc3": "2 Ir at 2.76 Å (74° apart), 8 Sc at 3.23 to 3.45 Å and 3 Zr (2 at 3.23 and 1 at 3.65 Å)", "Zr": "3 Zr (1 at 3.05 and 2 at 3.31 Å) and 9 Sc (8 at 3.12 to 3.23 and 1 at 3.65 Å)", "Ir": "8 Sc at 2.70 to 2.87 Å [cube]"}, "shortest_distances_of_other_pairs_Å": {"Ir–Ir": 3.31, "Zr–Ir": 3.76}, "lowest_mixture_of_other_formulas": [{"formula": "Sc11Ir4", "space_group": "Fm-3m", "share_of_atoms": 0.75, "formation_energy_eV_per_atom": -0.746, "structure_is_from": "the Materials Project"}, {"formula": "ScZr8", "space_group": "P6/mmm", "share_of_atoms": 0.225, "formation_energy_eV_per_atom": -0.02, "structure_is_by_analogy": true}, {"formula": "Sc", "share_of_atoms": 0.025}], "energy_above_that_mixture_meV_per_atom": 124}, "structure": {"cell": {"a": 17.324, "b": 3.309, "c": 7.551, "beta": 103.13}, "sites": [["Sc", "4i", 0.0023, 0, 0.2029], ["Sc", "4i", 0.1824, 0, 0.8799], ["Sc", "4i", 0.1934, 0, 0.3147], ["Zr", "4i", 0.4096, 0, 0.4518], ["Ir", "4i", 0.3977, 0, 0.9428]], "relaxed_in": "r²SCAN", "before_relaxation": {"source": "a calculated one from the Alexandria database", "space_group": "C2/m", "cell": {"a": 17.256, "b": 3.356, "c": 7.471, "beta": 102.89}, "sites": [["Sc", "4i", 0.0024, 0, 0.205], ["Sc", "4i", 0.1825, 0, 0.879], ["Sc", "4i", 0.1931, 0, 0.3158], ["Zr", "4i", 0.4082, 0, 0.452], ["Ir", "4i", 0.3975, 0, 0.9422]]}}, "notes_on_the_results": {"notes": ["The magnetic order is undecided, since the lowest states are too close to rank with confidence. DFT often gives a metal weak moments that the real one lacks, so this one's may not be real."]}, "run_times": {"relaxation_and_ground_state": ["The learned potential PET-MAD, first guess at the structure, which DFT may not use (10 atoms): 10 s on 4 vCPUs (AMD EPYC).", "r²SCAN single point, 2 runs (10 atoms): 21 s (192 k-points, light settings) and 44 s (60 k-points, spin-polarised) on 4 vCPUs (Intel Xeon).", "r²SCAN single point, 12 runs (10 atoms): from 9 s to 2.1 min (both of those: 192 k-points, spin-polarised, light settings) on 16 vCPUs, summing to 7.5 min.", "r²SCAN relaxation, 4 runs (10 atoms): from 9 s (192 k-points, 5 steps) to 71 s (450 k-points, spin-polarised, 5 steps) on 16 vCPUs, summing to 3.0 min.", "r²SCAN single point with band energies (10 atoms, 450 k-points, bands at 333 k-points, spin-polarised): 95 s on 16 vCPUs (Intel Xeon).", "r²SCAN single point with density of states (10 atoms, 96 k-points, 768-point k-mesh for the density of states, spin-polarised): 17 s on 16 vCPUs (AMD EPYC).", "r²SCAN+SOC single point with density of states (10 atoms, 96 k-points, 768-point k-mesh for the density of states): 53 s on 16 vCPUs (AMD EPYC).", "Together these used 3.6 vCPU-hours."]}}